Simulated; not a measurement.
{"formula": "K3Ag2SnCl9", "space_group": "P-3m1", "property": "Bader charges", "method": {"name": "r²SCAN+rVV10, with Bader's analysis of the density", "program": "our DFT code", "known_error": "In our tests on over 100 crystals, our DFT code's and VASP's mean charges of an element differed by 0.01 e in the median, and by about 0.3 e at most, in perchlorates, where our DFT code's match a calculation with all the electrons."}, "notes": ["Sites are numbered by element in the order of the structure's list, and are given only where an element's atoms differ by 0.05 e or more.", "A Bader charge is not an oxidation state: in a salt it's usually smaller, and in an alloy it also counts how the atoms share the space.", "Our own script averages the atoms' charges, and gives any maximum of the density on a bond between two like atoms of a non-metal or metalloid to those atoms.", "Electrons between the atoms, as in an electride, count as an atom's unless the density has a maximum there.", "The values leave out spin–orbit coupling.", "The remaining notes are on the crystal's structure and ground state.", "r²SCAN+rVV10 puts Cu's and Ag's filled d levels too high, so such a compound's gap is typically 1 to 2 eV too narrow, and can close."], "structure": {"cell": {"a": 7.283, "c": 8.987}, "sites": [["K", "1a", 0, 0, 0], ["K", "2d", "1/3", "2/3", 0.2656], ["Ag", "2d", "1/3", "2/3", 0.8335], ["Sn", "1b", 0, 0, 0.5], ["Cl", "3e", 0.5, 0, 0], ["Cl", "6i", 0.1591, 0.8409, 0.6601]], "relaxed_in": "r²SCAN+rVV10", "starting_structure": "a calculated one from the Alexandria database"}, "values": {"mean_charges_e": {"K": 0.9, "Ag": 0.67, "Sn": 2.03, "Cl": -0.67}, "charges_of_unlike_sites_e": {"Cl1": -0.72, "Cl2": -0.65}, "mean_basin_volumes_Å3": {"K": 24.2, "Ag": 17.5, "Sn": 13.1, "Cl": 32.0}}, "ground_state": {"method": "r²SCAN+rVV10", "program": "our DFT code", "energy_above_hull_meV_per_atom": 70, "magnetic_order": "none"}, "notes_on_the_results": {"notes": ["The remaining notes are on the crystal's structure and ground state.", "Spin–orbit coupling takes the ground state's density of states at the Fermi level from 0.03 to 0.10 per eV per atom."]}, "run_times": {"this_property": ["Our DFT code, r²SCAN+rVV10 single point with Bader charges (15 atoms, 288 k-points): 14 s on 16 vCPUs (Intel Xeon)."]}}